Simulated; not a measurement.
{"formula": "NbOCl3", "space_group": "P-42_1m", "property": "electric field gradients and quadrupole couplings", "method": {"name": "r²SCAN+rVV10", "program": "dft", "known_error": "In our tests on 74 crystals, 83 quadrupole couplings of various elements lay typically 10% from the measured ones, and within 25% four times in five, though small ones can be far off."}, "notes": ["The gradients are for atoms at rest. Vzz is the tensor's principal value of largest size. A coupling is the size of eQVzz/h, for the isotope's tabulated quadrupole moment Q (Stone, IAEA, INDC(NDS)-0833, 2021). A site's number counts its element's sites in the structure's order.", "The remaining notes are on the crystal's structure and ground state.", "The gap of a halide in r²SCAN+rVV10 is typically 25 to 35% too narrow, by our tests."], "caution": "Some of these results are doubtful; see the notes after them.", "structure": {"cell": {"a": 10.84, "c": 3.879}, "sites": [["Nb", "4e", 0.1276, 0.6276, 0.2025], ["O", "4e", 0.1154, 0.6154, 0.746], ["Cl", "4e", 0.3939, 0.8939, 0.7393], ["Cl", "8f", 0.107, 0.8363, 0.2532]], "relaxed_in": "r²SCAN+rVV10", "starting_structure": "a measured one from the Crystallography Open Database"}, "values": {"sites": {"Nb": {"Vzz_1e21_V_per_m2": -18.8, "asymmetry": 0.23, "isotope": "93Nb", "quadrupole_coupling_size_MHz": 145, "highest_NQR_line_MHz": 24.1}, "O": {"Vzz_1e21_V_per_m2": -1.55, "asymmetry": 0.52, "isotope": "17O", "quadrupole_coupling_size_MHz": 0.958, "highest_NQR_line_MHz": 0.274}, "Cl1": {"Vzz_1e21_V_per_m2": -11.4, "asymmetry": 0.3, "Vzz_axis": "at 88° to its shortest bond (to Nb)", "isotope": "35Cl", "quadrupole_coupling_size_MHz": 22.5, "highest_NQR_line_MHz": 11.4}, "Cl2": {"Vzz_1e21_V_per_m2": 7.19, "asymmetry": 0.88, "Vzz_axis": "at right angles to c (towards a neighbouring Nb)", "isotope": "35Cl", "quadrupole_coupling_size_MHz": 14.2, "highest_NQR_line_MHz": 7.96}}}, "ground_state": {"method": "r²SCAN+rVV10", "program": "dft", "energy_above_hull_meV_per_atom": 0, "magnetic_order": "none"}, "notes_on_the_results": {"notes": ["By Löwdin's projections, Cl1's p orbital along the axis of Vzz holds 1.91 electrons, and the two across it 1.74 each on average; Cl2's p orbital along the axis of Vzz holds 1.67 electrons, and the two across it 1.80 each on average. These counts move charge from anions to cations, so they compare only between sites with like neighbours, and to about 0.03 electron. In our tests an imbalance of under 0.2 electron followed the gradient poorly.", "Where the asymmetry is near 1, Vzz's sign and axis say little."]}, "run_times": {"this_property": ["r²SCAN+rVV10 single point with electric field gradients (20 atoms, 80 k-points): 37 s on 4 vCPUs (AMD EPYC).", "r²SCAN+rVV10 single point (20 atoms, 80 k-points): 33 s on 4 vCPUs (AMD EPYC).", "Together these used 4.7 vCPU-minutes."]}}